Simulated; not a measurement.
{"formula": "HfAl3", "space_group": "I4/mmm", "property": "relaxed structure and ground state", "method": {"name": "vdW-DF-cx", "program": "VASP 6.6.1", "in_general": "The crystal is relaxed with density functional theory in VASP, a plane-wave PAW code, using vdW-DF-cx, a nonlocal van der Waals functional, with spin. DFT starts from a learned potential's guess (PET-MAD or PET-OMat) where that lies near the starting structure, and from the starting structure too where the guess goes far. A few collinear magnetic orders are tried wherever a moment survives, and the relaxation keeps the starting symmetry unless such an order lowers it. All this is at 0 K, for perfectly ordered crystals, without zero-point energy, spin–orbit coupling or a Hubbard U. VASP gives the energies, forces and stresses, and our own optimiser moves the atoms and the cell, with the stress corrected for the finite cutoff."}, "structure": {"cell": {"a": 3.979, "c": 17.092}, "sites": [["Hf", "4e", 0, 0, 0.1195], ["Al", "4c", 0, 0.5, 0], ["Al", "4d", 0, 0.5, 0.25], ["Al", "4e", 0, 0, 0.3753]], "relaxed_in": "vdW-DF-cx", "starting_structure": "a calculated one from the Materials Project", "before_relaxation": {"space_group": "I4/mmm", "cell": {"a": 3.97, "c": 17.086}, "sites": [["Hf", "4e", 0, 0, 0.1194], ["Al", "4c", 0, 0.5, 0], ["Al", "4d", 0, 0.5, 0.25], ["Al", "4e", 0, 0, 0.3751]]}}, "values": {"volume_Å3_per_atom": 16.92, "density_g_per_cm3": 6.37, "formation_energy_eV_per_atom": -0.406, "band_gap_eV": 0.0, "magnetic_order": "none"}, "notes_on_the_results": {"notes": ["Relaxed HfAl₃: space group I4/mmm, 8 atoms in the primitive cell, 16.92 Å³ per atom, 6.37 g/cm³", "Neighbours: Hf has 12 Al (4 at 2.82, 4 at 2.85 and 4 at 2.99 Å) [cuboctahedron]. Al1 has 8 Al (4 at 2.81 and 4 at 2.92 Å) and 4 Hf at 2.85 Å [cuboctahedron]. Al2 has 8 Al (4 at 2.81 and 4 at 2.92 Å) and 4 Hf at 2.99 Å [cuboctahedron]. Al3 has 4 Hf at 2.82 Å and 8 Al at 2.92 Å [cuboctahedron]. The shortest Hf–Hf distance is 3.98 Å.", "Formation energy: −0.406 eV per atom, from hcp Hf (space group P6_3/mmc) and fcc Al (space group Fm-3m).", "Magnetism: no moments survive from a start with parallel spins.", "Band gap (vdW-DF-cx): none, so it is a metal. The density of states at the Fermi level, averaged over about 0.1 eV, is 0.26 per eV per atom."]}, "run_times": {"this_calculation": ["The learned potential PET-MAD, first guess at the structure, which DFT may not use (8 atoms): 7 s on 4 vCPUs (AMD EPYC).", "VASP, vdW-DF-cx single point, 2 runs (8 atoms): 25 s (75 k-points, spin-polarised, light settings) and 48 s (400 k-points) on 16 vCPUs.", "The learned potential PET-OMat, finite-difference Hessian to precondition DFT's relaxation, 2 runs (8 atoms): 9 s each on 4 vCPUs (AMD EPYC).", "VASP, vdW-DF-cx relaxation, 2 runs (8 atoms, 3 steps): 54 s (144 k-points) and 1.9 min (400 k-points) on 16 vCPUs (AMD EPYC).", "VASP, vdW-DF-cx single point with band energies (8 atoms, 400 k-points, bands at 87 k-points): 73 s on 16 vCPUs (AMD EPYC).", "Together these used 85 vCPU-minutes."]}}